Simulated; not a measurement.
{"formula": "BaSnAs2", "space_group": "I4/mcm", "property": "electric field gradients and quadrupole couplings", "method": {"name": "r²SCAN+rVV10", "program": "dft", "known_error": "These runs use's own PAW data, which differ from the ground state's."}, "notes": ["The gradients are for atoms at rest. Vzz is the tensor's principal value of largest size. A coupling is the size of eQVzz/h, for the isotope's tabulated quadrupole moment Q (Stone, IAEA, INDC(NDS)-0833, 2021).", "Spin–orbit coupling is left out, which can move the gradients at and beside Sn. In our tests it moved some heavy elements' by next to nothing, and Bi's in Bi₂Se₃ by over half."], "caution": "Some of these results are doubtful; see the notes after them.", "structure": {"cell": {"a": 7.981, "c": 7.059}, "sites": [["Ba", "4a", 0, 0, 0.25], ["Sn", "4b", 0, 0.5, 0.25], ["As", "8h", 0.1771, 0.6771, 0]], "relaxed_in": "r²SCAN+rVV10", "starting_structure": "a calculated one, made by putting other elements into a structure from the Materials Project or the Crystallography Open Database and relaxing it with the learned potential PET-OMat"}, "values": {"sites": {"Ba": {"Vzz_1e21_V_per_m2": 11.6, "asymmetry": 0.0, "isotope": "137Ba", "quadrupole_coupling_size_MHz": 66.4, "highest_NQR_line_MHz": 33.2}, "Sn": {"Vzz_1e21_V_per_m2": -1.56, "asymmetry": 0.0}, "As": {"Vzz_1e21_V_per_m2": -23.6, "asymmetry": 0.58, "Vzz_axis": "at right angles to c", "isotope": "75As", "quadrupole_coupling_size_MHz": 177, "highest_NQR_line_MHz": 93.5}}}, "ground_state": {"method": "r²SCAN+rVV10", "program": "dft", "energy_above_hull_meV_per_atom": 1, "magnetic_order": "none"}, "notes_on_the_results": {"notes": ["By Löwdin's projections in the DFT code, As's p orbital along the axis of Vzz holds 1.48 electrons, and the two across it 1.13 each on average. These counts move charge from anions to cations, so they compare only between sites with like neighbours, and to about 0.03 electron. In our tests such counts followed large changes of a gradient, but not always those of about 10%.", "At Ba and Sn, a coarser mesh of k-points may change the gradient by up to a quarter, or by 0.04 × 10²¹ V/m² where it is small.", "The remaining notes are on the crystal's structure and ground state.", "The ground state's bands, in r²SCAN+rVV10, touch or overlap only slightly, and that functional can close a real gap."]}, "run_times": {"this_property": ["r²SCAN+rVV10 single point with electric field gradients (8 atoms, 1,944 k-points): 1.9 min on 4 vCPUs (Intel Xeon).", "r²SCAN+rVV10 single point with electric field gradients on a coarser k-mesh as a check (8 atoms, 864 k-points): 18 s on 4 vCPUs (Intel Xeon).", "r²SCAN+rVV10 single point (8 atoms, 192 k-points): 20 s on 4 vCPUs (AMD EPYC).", "Together these used 10 vCPU-minutes."]}}